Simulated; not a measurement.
{"formula": "Sr3Ag4Au4", "space_group": "Immm", "property": "plasma frequency and Fermi velocity", "method": {"name": "r²SCAN", "program": "The DFT code and BoltzTraP2 26.3.1", "known_error": "In our tests on 28 metals, its plasma frequencies missed the measured ones by 13% in the median and were mostly too high, most of all in the magnets Fe and FeSn, at 1.7 and 2.6 times the measured."}, "notes": ["BoltzTraP2 interpolated the bands from 398 irreducible k-points. The sums over the Fermi surface are at 300 K, without spin–orbit coupling. The plasma frequency is Drude's, unscreened. All electrons are taken to have one mean free path λ, which isn't calculated. Correlations that make electrons heavier are left out."], "structure": {"cell": {"a": 4.035, "b": 4.528, "c": 29.549}, "sites": [["Sr", "2a", 0, 0, 0], ["Sr", "4j", 0.5, 0, 0.3542], ["Ag", "4i", 0, 0, 0.2544], ["Ag", "4j", 0.5, 0, 0.0969], ["Au", "4i", 0, 0, 0.4534], ["Au", "4j", 0.5, 0, 0.1883]], "relaxed_in": "r²SCAN", "starting_structure": "a calculated one from the Alexandria database"}, "values": {"plasma_frequency_eV": 4.29, "rms_fermi_velocity_1e5_m_per_s": 7.42, "resistivity_times_mean_free_path_1e-16_ohm_m2": 21.6, "lowest_plasma_frequency_eV": 3.28, "highest_plasma_frequency_eV": 5.03, "resistivity_times_mean_free_path_along_best_axis_1e-16_ohm_m2": 15.9, "resistivity_times_mean_free_path_along_worst_axis_1e-16_ohm_m2": 34.8}, "ground_state": {"method": "r²SCAN", "program": "dft", "energy_above_hull_meV_per_atom": 40, "magnetic_order": "none"}, "notes_on_the_results": {"notes": ["The plasma frequency is 5.03 eV along c, 4.38 along b and 3.28 along a, with a root mean square of 4.29. On their own k-mesh, these sums have 0.31 states per eV and atom at the Fermi level.", "The resistivity times λ is 15.9 × 10⁻¹⁶ Ω m² along c, 21.0 along b and 34.8 along a, with a harmonic mean of 21.6."]}, "run_times": {"this_property": ["r²SCAN single point with band energies, 5 runs (11 atoms, 192 k-points): from 11 s (bands at 67 k-points) to 33 s (bands at 320 k-points) on 16 vCPUs (AMD EPYC), summing to 1.9 min.", "BoltzTraP2, band interpolation and Boltzmann transport, 3 runs (11 atoms): from 9 s (7 bands, 67 irreducible k-points) to 10 s (7 bands, 398 irreducible k-points) on 4 vCPUs (AMD EPYC), summing to 28 s.", "Together these used 32 vCPU-minutes."]}}